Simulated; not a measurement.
{"formula": "SrV2O5", "space_group": "Pmmn", "property": "surface energy and band edges", "of": {"face": "(0 0 1)", "termination": "2 O, with Sr at 0.29 Å beneath it as cut"}, "method": {"name": "r²SCAN+U (U = 1 eV on V) on a slab, with HSE06 for the band edges that are marked so", "program": "dft", "known_error": "Magnets with a gap are untested, and on ten faces of other crystals ionisation energies were on average 0.8 eV too low in r²SCAN and 0.4 eV off in HSE06, and up to 1.7 and 1.1 too low. No slab in those tests had a U."}, "notes": ["The slab was started in the crystal's magnetic order, and no other was tried at the face.", "The band edges are the crystal's own, and leave out the face's states in the gap.", "The moments are sizes, for each element's outermost atoms, however deep those lie. Each is within a sphere whose radius is about 0.4 of its atom's shortest bond, so a change in that bond at the face changes the value by that alone.", "The cut breaks 19.2 Sr–O (2.61 Å) bonds per nm², for the two new faces together.", "In the slab's middle, the orbitals that have a U started from the crystal's own filling. Near its faces they went on from a thinner slab's, which had started from that too. The free atoms were slightly shaken. The outer ions' other fillings weren't searched, and one may lie lower.", "The slab is bare and stoichiometric. A learned potential (PET-OMat) chose its cut and starting positions, from which r²SCAN+U relaxed it, with its middle held. A reconstruction may have been missed.", "The remaining notes are on the crystal's structure and ground state.", "r²SCAN+U can choose the wrong magnetic order, or give one to a crystal that really has none.", "A U can give moments to a compound with one d electron that really has none, as it does the metal SrVO₃, and VO₂, whose ions really pair."], "caution": "Some of these results are doubtful; see the notes after them.", "values": {"surface_energy_J_per_m2": 1.25, "ionisation_energy_eV": 4.46, "electron_affinity_eV": 2.78, "ionisation_energy_hse06_eV": 5.55, "electron_affinity_hse06_eV": 2.26, "gap_at_face_eV": 1.3, "filled_surface_states_above_valence_top_eV": 0.39, "tensile_surface_stress_averaged_over_directions_N_per_m": -0.4, "outer_atoms_move_out_from_slab_middle_A": {"O": 0.03}, "moment_within_spheres_of_topmost_atoms_μB": {"V": 0.69}, "their_moment_within_spheres_in_the_crystal_μB": {"V": 0.71}}, "structure": {"origin_choice": 2, "cell": {"a": 3.706, "b": 11.216, "c": 5.135}, "sites": [["Sr", "2a", 0.25, 0.25, 0.1325], ["V", "4e", 0.25, 0.5954, 0.3932], ["O", "2b", 0.25, 0.75, 0.5469], ["O", "4e", 0.25, 0.0738, 0.4841], ["O", "4e", 0.25, 0.617, 0.0757]], "relaxed_in": "r²SCAN+U (U = 1 eV on V)", "starting_structure": "a calculated one from the Open Quantum Materials Database", "slab": {"atoms": 48, "thickness_A": 15.4, "surface_cell": {"a": 3.71, "b": 11.22, "gamma": 90.0}}}, "ground_state": {"method": "r²SCAN+U", "program": "dft", "energy_above_hull_meV_per_atom": 0, "magnetic_order": "antiferromagnetic"}, "notes_on_the_results": {"notes": ["In HSE06 the crystal and the slab may have their open shells in different states, so its band edges are less sure."]}, "run_times": {"this_property": ["The learned potential PET-OMat, first guess at the structure, which DFT may not use (16 atoms): 20 s on 4 vCPUs (AMD EPYC).", "The learned potential PET-OMat, screening and relaxations of candidate slabs, 4 runs (at most 96 atoms): from 32 s (1 face) to 6.0 min (12 faces) on 16 vCPUs, summing to 12 min.", "r²SCAN+U relaxation in a fixed cell, 9 runs (spin-polarised): from 24 s (16 atoms, 72 k-points, 6 steps) to 5.2 min (80 atoms, 12 k-points, cell with vacuum, 8 steps) on 16 vCPUs (AMD EPYC), summing to 13 min.", "r²SCAN+U single point (16 atoms, 84 k-points, spin-polarised): 10 s on 16 vCPUs (AMD EPYC).", "r²SCAN+U single point (16 atoms, 144 k-points, spin-polarised): 26 s on 4 vCPUs (AMD EPYC).", "r²SCAN+U relaxation in a fixed cell (16 atoms, 84 k-points, spin-polarised, 6 steps): 60 s on 4 vCPUs (AMD EPYC 9R45).", "r²SCAN+U single point, 8 runs (spin-polarised, cell with vacuum): from 12 s (16 atoms, 24 k-points) to 2.7 min (80 atoms, 16 k-points) on 16 vCPUs (AMD EPYC), summing to 7.1 min.", "r²SCAN+U single point, 3 runs (16 atoms, spin-polarised): from 16 s (60 k-points) to 26 s (12 k-points, cell with vacuum) on 4 vCPUs (AMD EPYC), summing to 60 s.", "r²SCAN+U single point with band energies, 3 runs (spin-polarised, cell with vacuum): from 79 s (32 atoms, 24 k-points, bands at 46 k-points) to 5.2 min (80 atoms, 16 k-points, bands at 26 k-points) on 16 vCPUs (AMD EPYC), summing to 8.0 min.", "r²SCAN+U single point with band energies (16 atoms, 32 k-points, bands at 1 k-point, spin-polarised): 16 s on 4 vCPUs (AMD EPYC).", "HSE06 single point with band energies (16 atoms, 32 k-points, bands at 5 k-points, spin-polarised): 28 s on 16 vCPUs (AMD EPYC).", "HSE06 single point, unfinished (48 atoms, 10 k-points, spin-polarised, cell with vacuum): 5.0 h on 16 vCPUs (AMD EPYC).", "HSE06 single point, 2 runs (spin-polarised, cell with vacuum): 9.3 min (16 atoms, 12 k-points) and 29 min (32 atoms, 8 k-points) on 16 vCPUs (AMD EPYC).", "Together these used 102 vCPU-hours.", "These runs were for 3 cuts of its faces together."]}}